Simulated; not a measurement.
{"material": "amorphous CaSnO₃ on 4H-SiC", "family": "amorphous insulators on GaN and silicon carbide", "design": {"channel": "4H-SiC", "host": "Sn", "guest": "Ca", "share": 0.5, "nitrogen": 0}, "what": "one periodic stack of amorphous CaSnO₃ and 4H-SiC(0001), with two interfaces", "formula": "Ca21Sn21C120H24O75Si120", "method": "Quenched from the melt with the learned potential PET-MAD, and partly relaxed in r²SCAN with the channel's inner planes held. The barriers use this stack's line-up, HSE06 edges for the channel, and dielectric-dependent PBE0 edges for the vibrating glass. The channel is two mirrored halves, whose backs are capped with hydrogen and face each other across a gap.", "check_against_measurements": {"summary": "Barriers for holes were compared with 18 photoemission values from three groups, mostly of simple oxides on GaN. A change of insulator within one group's values was 0.63 eV off, against 1.03 eV for predicting no change, but among the metal oxides alone it was hardly better than predicting no change. Barriers for electrons failed the same check (1.6 eV off, no better than no change), and oxynitrides, the interface's own dipole and the other properties are unchecked.", "properties": {"barrier for holes": {"bar": "missed, with an error in a change of 0.63 eV, where 0.5 was allowed and predicting no change gives 1.03", "least_change_taken_as_resolved": "0.65 eV"}}, "failed": {"barrier for electrons": "an error in a change of 1.63 eV, against a bar of 0.50 and 1.60 for predicting no change"}}, "known_limit": "Against 12 measured cases on GaN and SiC, ten of this method's conduction edges were within about 0.8 eV, as often high as low. MgO's was about 3 eV too low, and that of an oxide of Al and Ti 1.5 eV too high. So a change in the barrier for electrons between insulators was no better than predicting none.", "caveats": ["By our own rule, a cell is partly crystallised if its cations' strongest Bragg peak is over half a perfect crystal's. Glassy ones have 0.15 to 0.4 of it, and some lie between.", "The hybrid's gaps of these glasses can miss those of real films by about 2 eV either way. Silica's is 9.9 eV against a measured 8.9 (Afanas'ev and Stesmans, 2000), and MgO's barriers on GaN are 2.3 eV for holes and 0.1 for electrons, against a measured 1.2 and 2.8 (Supardan and colleagues, 2019)."], "quench_ps": 13.8, "partly_crystallised": false, "strongest_bragg_peak_of_the_cations": 0.259, "barriers_ev": {"electrons": null, "holes": null}, "r2scan_gap_at_one_k_point_ev": 0.022, "largest_force_left_ev_angstrom": 0.094, "structure_from_learned_potential": {"lattice_angstrom": [[9.228, 5.328, 0.0], [-9.228, 5.328, 0.0], [0.0, 0.0, 47.246]], "sites_fractional": [["Si", 0.0015, 0.5027, 0.5811], ["Si", 0.1676, 0.8368, 0.579], ["Si", 0.9982, 0.0017, 0.5821], ["Si", 0.1632, 0.3326, 0.5817], ["Si", 0.3346, 0.6698, 0.5808], ["Si", 0.3392, 0.172, 0.5819], ["Si", 0.504, 0.5045, 0.5819], ["Si", 0.6663, 0.8342, 0.5799], ["Si", 0.5018, 0.0041, 0.5804], ["Si", 0.6705, 0.3395, 0.5805], ["Si", 0.8343, 0.6675, 0.5796], ["Si", 0.8291, 0.1688, 0.5817], ["C", 0.1674, 0.668, 0.567], ["C", 0.3344, 0.0034, 0.5666], ["C", 0.1678, 0.1674, 0.5681], ["C", 0.3331, 0.5014, 0.5679], ["C", 0.4994, 0.835, 0.5666], ["C", 0.503, 0.3374, 0.5672], ["C", 0.6687, 0.6685, 0.5663], ["C", 0.8339, 0.0029, 0.5672], ["C", 0.6662, 0.1711, 0.5665], ["C", 0.8368, 0.5026, 0.5665], ["C", 0.9999, 0.8364, 0.5668], ["C", 0.999, 0.3358, 0.5674], ["Si", 0.1667, 0.6663, 0.527], ["Si", 0.3337, 0.0011, 0.5271], ["Si", 0.1667, 0.1666, 0.5279], ["Si", 0.3332, 0.5001, 0.5278], ["Si", 0.4997, 0.8334, 0.5271], ["Si", 0.5003, 0.3338, 0.5275], ["Si", 0.6668, 0.6667, 0.527], ["Si", 0.8338, 0.0008, 0.5275], ["Si", 0.6666, 0.1675, 0.5272], ["Si", 0.8339, 0.5, 0.5269], ["Si", 0.9997, 0.8344, 0.5271], ["Si", 0.9997, 0.3338, 0.5276], ["C", 0.1667, 0.5, 0.5135], ["C", 0.3333, 0.8333, 0.5135], ["C", 0.1667, 1.0, 0.5135], ["C", 0.3333, 0.3333, 0.5135], ["C", 0.5, 0.6667, 0.5135], ["C", 0.5, 0.1667, 0.5135], ["C", 0.6667, 0.5, 0.5135], ["C", 0.8333, 0.8333, 0.5135], ["C", 0.6667, 1.0, 0.5135], ["C", 0.8333, 0.3333, 0.5135], ["C", 0.0, 0.6667, 0.5135], ["C", 0.0, 0.1667, 0.5135], ["Si", 0.1667, 0.5, 0.4734], ["Si", 0.3333, 0.8333, 0.4734], ["Si", 0.1667, 1.0, 0.4734], ["Si", 0.3333, 0.3333, 0.4734], ["Si", 0.5, 0.6667, 0.4734], ["Si", 0.5, 0.1667, 0.4734], ["Si", 0.6667, 0.5, 0.4734], ["Si", 0.8333, 0.8333, 0.4734], ["Si", 0.6667, 1.0, 0.4734], ["Si", 0.8333, 0.3333, 0.4734], ["Si", 0.0, 0.6667, 0.4734], ["Si", 0.0, 0.1667, 0.4734], ["C", 0.1667, 0.6667, 0.4601], ["C", 0.3333, 0.0, 0.4601], ["C", 0.1667, 0.1667, 0.4601], ["C", 0.3333, 0.5, 0.4601], ["C", 0.5, 0.8333, 0.4601], ["C", 0.5, 0.3333, 0.4601], ["C", 0.6667, 0.6667, 0.4601], ["C", 0.8333, 0.0, 0.4601], ["C", 0.6667, 0.1667, 0.4601], ["C", 0.8333, 0.5, 0.4601], ["C", 0.0, 0.8333, 0.4601], ["C", 0.0, 0.3333, 0.4601], ["Si", 0.1667, 0.6667, 0.4201], ["Si", 0.3333, 0.0, 0.4201], ["Si", 0.1667, 0.1667, 0.4201], ["Si", 0.3333, 0.5, 0.4201], ["Si", 0.5, 0.8333, 0.4201], ["Si", 0.5, 0.3333, 0.4201], ["Si", 0.6667, 0.6667, 0.4201], ["Si", 0.8333, 0.0, 0.4201], ["Si", 0.6667, 0.1667, 0.4201], ["Si", 0.8333, 0.5, 0.4201], ["Si", 0.0, 0.8333, 0.4201], ["Si", 0.0, 0.3333, 0.4201], ["C", 1.0, 0.5, 0.4069], ["C", 0.1667, 0.8333, 0.4069], ["C", 0.0, 0.0, 0.4069], ["C", 0.1667, 0.3333, 0.4069], ["C", 0.3333, 0.6667, 0.4069], ["C", 0.3333, 0.1667, 0.4069], ["C", 0.5, 0.5, 0.4069], ["C", 0.6667, 0.8333, 0.4069], ["C", 0.5, 1.0, 0.4069], ["C", 0.6667, 0.3333, 0.4069], ["C", 0.8333, 0.6667, 0.4069], ["C", 0.8333, 0.1667, 0.4069], ["Si", 1.0, 0.5, 0.3669], ["Si", 0.1667, 0.8333, 0.3669], ["Si", 0.0, 0.0, 0.3669], ["Si", 0.1667, 0.3333, 0.3669], ["Si", 0.3333, 0.6667, 0.3669], ["Si", 0.3333, 0.1667, 0.3669], ["Si", 0.5, 0.5, 0.3669], ["Si", 0.6667, 0.8333, 0.3669], ["Si", 0.5, 1.0, 0.3669], ["Si", 0.6667, 0.3333, 0.3669], ["Si", 0.8333, 0.6667, 0.3669], ["Si", 0.8333, 0.1667, 0.3669], ["C", 0.1667, 0.6667, 0.3535], ["C", 0.3333, 0.0, 0.3535], ["C", 0.1667, 0.1667, 0.3535], ["C", 0.3333, 0.5, 0.3535], ["C", 0.5, 0.8333, 0.3535], ["C", 0.5, 0.3333, 0.3535], ["C", 0.6667, 0.6667, 0.3535], ["C", 0.8333, 0.0, 0.3535], ["C", 0.6667, 0.1667, 0.3535], ["C", 0.8333, 0.5, 0.3535], ["C", 0.0, 0.8333, 0.3535], ["C", 0.0, 0.3333, 0.3535], ["H", 0.1667, 0.6667, 0.3309], ["H", 0.3333, 0.0, 0.3309], ["H", 0.1667, 0.1667, 0.3309], ["H", 0.3333, 0.5, 0.3309], ["H", 0.5, 0.8333, 0.3309], ["H", 0.5, 0.3333, 0.3309], ["H", 0.6667, 0.6667, 0.3309], ["H", 0.8333, 0.0, 0.3309], ["H", 0.6667, 0.1667, 0.3309], ["H", 0.8333, 0.5, 0.3309], ["H", 0.0, 0.8333, 0.3309], ["H", 0.0, 0.3333, 0.3309], ["Si", 0.0017, 0.5011, 0.9978], ["Si", 0.1657, 0.8349, 0.9977], ["Si", 0.0025, 0.0036, 0.9989], ["Si", 0.1736, 0.3384, 0.9981], ["Si", 0.3345, 0.6666, 0.0003], ["Si", 0.3365, 0.1699, 0.9997], ["Si", 0.5047, 0.5022, 0.0002], ["Si", 0.6644, 0.8369, 0.9992], ["Si", 0.4946, 0.9956, 0.0002], ["Si", 0.6734, 0.3312, 0.9983], ["Si", 0.8323, 0.6696, 0.9982], ["Si", 0.8366, 0.166, 0.9992], ["C", 0.1673, 0.6685, 0.0125], ["C", 0.3303, 0.0002, 0.0135], ["C", 0.1691, 0.171, 0.0129], ["C", 0.3363, 0.5009, 0.0135], ["C", 0.4979, 0.8319, 0.0144], ["C", 0.5058, 0.3352, 0.0131], ["C", 0.6676, 0.6699, 0.0133], ["C", 0.8351, 0.0007, 0.0135], ["C", 0.6675, 0.1636, 0.0132], ["C", 0.8358, 0.5023, 0.0124], ["C", 0.0006, 0.8349, 0.0127], ["C", 0.0042, 0.3356, 0.0124], ["Si", 0.1665, 0.6673, 0.0524], ["Si", 0.3322, 0.9996, 0.0528], ["Si", 0.1668, 0.1676, 0.0526], ["Si", 0.3336, 0.4998, 0.053], ["Si", 0.4997, 0.833, 0.0533], ["Si", 0.5015, 0.3337, 0.0527], ["Si", 0.6671, 0.6674, 0.0527], ["Si", 0.8336, 1.0, 0.0528], ["Si", 0.6669, 0.1661, 0.0527], ["Si", 0.8338, 0.5005, 0.0522], ["Si", 0.0002, 0.8335, 0.0524], ["Si", 0.001, 0.3338, 0.0523], ["C", 0.1667, 0.5, 0.0665], ["C", 0.3333, 0.8333, 0.0665], ["C", 0.1667, 1.0, 0.0665], ["C", 0.3333, 0.3333, 0.0665], ["C", 0.5, 0.6667, 0.0665], ["C", 0.5, 0.1667, 0.0665], ["C", 0.6667, 0.5, 0.0665], ["C", 0.8333, 0.8333, 0.0665], ["C", 0.6667, 1.0, 0.0665], ["C", 0.8333, 0.3333, 0.0665], ["C", 0.0, 0.6667, 0.0665], ["C", 0.0, 0.1667, 0.0665], ["Si", 0.1667, 0.5, 0.1066], ["Si", 0.3333, 0.8333, 0.1066], ["Si", 0.1667, 1.0, 0.1066], ["Si", 0.3333, 0.3333, 0.1066], ["Si", 0.5, 0.6667, 0.1066], ["Si", 0.5, 0.1667, 0.1066], ["Si", 0.6667, 0.5, 0.1066], ["Si", 0.8333, 0.8333, 0.1066], ["Si", 0.6667, 1.0, 0.1066], ["Si", 0.8333, 0.3333, 0.1066], ["Si", 0.0, 0.6667, 0.1066], ["Si", 0.0, 0.1667, 0.1066], ["C", 0.1667, 0.6667, 0.1199], ["C", 0.3333, 0.0, 0.1199], ["C", 0.1667, 0.1667, 0.1199], ["C", 0.3333, 0.5, 0.1199], ["C", 0.5, 0.8333, 0.1199], ["C", 0.5, 0.3333, 0.1199], ["C", 0.6667, 0.6667, 0.1199], ["C", 0.8333, 0.0, 0.1199], ["C", 0.6667, 0.1667, 0.1199], ["C", 0.8333, 0.5, 0.1199], ["C", 0.0, 0.8333, 0.1199], ["C", 0.0, 0.3333, 0.1199], ["Si", 0.1667, 0.6667, 0.1599], ["Si", 0.3333, 0.0, 0.1599], ["Si", 0.1667, 0.1667, 0.1599], ["Si", 0.3333, 0.5, 0.1599], ["Si", 0.5, 0.8333, 0.1599], ["Si", 0.5, 0.3333, 0.1599], ["Si", 0.6667, 0.6667, 0.1599], ["Si", 0.8333, 0.0, 0.1599], ["Si", 0.6667, 0.1667, 0.1599], ["Si", 0.8333, 0.5, 0.1599], ["Si", 0.0, 0.8333, 0.1599], ["Si", 0.0, 0.3333, 0.1599], ["C", 1.0, 0.5, 0.1731], ["C", 0.1667, 0.8333, 0.1731], ["C", 0.0, 0.0, 0.1731], ["C", 0.1667, 0.3333, 0.1731], ["C", 0.3333, 0.6667, 0.1731], ["C", 0.3333, 0.1667, 0.1731], ["C", 0.5, 0.5, 0.1731], ["C", 0.6667, 0.8333, 0.1731], ["C", 0.5, 1.0, 0.1731], ["C", 0.6667, 0.3333, 0.1731], ["C", 0.8333, 0.6667, 0.1731], ["C", 0.8333, 0.1667, 0.1731], ["Si", 1.0, 0.5, 0.2132], ["Si", 0.1667, 0.8333, 0.2132], ["Si", 0.0, 0.0, 0.2132], ["Si", 0.1667, 0.3333, 0.2132], ["Si", 0.3333, 0.6667, 0.2132], ["Si", 0.3333, 0.1667, 0.2132], ["Si", 0.5, 0.5, 0.2132], ["Si", 0.6667, 0.8333, 0.2132], ["Si", 0.5, 1.0, 0.2132], ["Si", 0.6667, 0.3333, 0.2132], ["Si", 0.8333, 0.6667, 0.2132], ["Si", 0.8333, 0.1667, 0.2132], ["C", 0.1667, 0.6667, 0.2265], ["C", 0.3333, 0.0, 0.2265], ["C", 0.1667, 0.1667, 0.2265], ["C", 0.3333, 0.5, 0.2265], ["C", 0.5, 0.8333, 0.2265], ["C", 0.5, 0.3333, 0.2265], ["C", 0.6667, 0.6667, 0.2265], ["C", 0.8333, 0.0, 0.2265], ["C", 0.6667, 0.1667, 0.2265], ["C", 0.8333, 0.5, 0.2265], ["C", 0.0, 0.8333, 0.2265], ["C", 0.0, 0.3333, 0.2265], ["H", 0.1667, 0.6667, 0.2492], ["H", 0.3333, 0.0, 0.2492], ["H", 0.1667, 0.1667, 0.2492], ["H", 0.3333, 0.5, 0.2492], ["H", 0.5, 0.8333, 0.2492], ["H", 0.5, 0.3333, 0.2492], ["H", 0.6667, 0.6667, 0.2492], ["H", 0.8333, 0.0, 0.2492], ["H", 0.6667, 0.1667, 0.2492], ["H", 0.8333, 0.5, 0.2492], ["H", 0.0, 0.8333, 0.2492], ["H", 0.0, 0.3333, 0.2492], ["Ca", 0.044, 0.236, 0.7447], ["Sn", 0.294, 0.2346, 0.7018], ["O", 0.6575, 0.8497, 0.9657], ["Sn", 0.1788, 0.6986, 0.6409], ["O", 0.8075, 0.5052, 0.7286], ["O", 0.885, 0.3307, 0.8871], ["O", 0.3264, 0.8979, 0.6605], ["O", 0.8063, 0.2261, 0.8162], ["Sn", 0.2073, 0.5966, 0.7085], ["Sn", 0.7927, 0.8513, 0.7577], ["O", 0.0062, 0.6797, 0.6628], ["O", 0.1781, 0.7657, 0.7115], ["O", 0.7312, 0.5974, 0.6711], ["O", 0.3547, 0.1749, 0.6162], ["O", 0.9905, 0.8519, 0.9054], ["O", 0.6589, 0.8264, 0.6137], ["Ca", 0.9992, 0.3267, 0.9358], ["O", 0.8195, 0.172, 0.6151], ["O", 0.5758, 0.32, 0.7909], ["O", 0.9588, 0.0448, 0.8506], ["Ca", 0.3982, 0.8557, 0.8358], ["O", 0.473, 0.8198, 0.6985], ["O", 0.9308, 0.7833, 0.8335], ["Sn", 0.3686, 0.5263, 0.9395], ["Sn", 0.0516, 0.1305, 0.8136], ["O", 0.1475, 0.0239, 0.7989], ["O", 0.4279, 0.4201, 0.9128], ["O", 0.1295, 0.6474, 0.9035], ["O", 0.8756, 0.0189, 0.7291], ["O", 0.732, 0.9677, 0.9055], ["Sn", 0.3791, 0.9457, 0.7025], ["O", 0.5027, 0.9878, 0.7951], ["Sn", 0.0305, 0.7937, 0.7961], ["O", 0.1641, 0.8352, 0.6134], ["Sn", 0.7106, 0.0932, 0.783], ["Ca", 0.5291, 0.8649, 0.644], ["O", 0.6208, 0.9023, 0.7554], ["O", 0.2283, 0.5779, 0.6678], ["O", 0.9615, 0.8161, 0.7569], ["O", 0.0057, 0.521, 0.6169], ["O", 0.2912, 0.615, 0.7463], ["Ca", 0.9644, 0.1701, 0.6458], ["O", 0.532, 0.4084, 0.7376], ["O", 0.8277, 0.6784, 0.9643], ["O", 0.7086, 0.7435, 0.7185], ["O", 0.7738, 0.3514, 0.6716], ["Sn", 0.8065, 0.3237, 0.7133], ["O", 0.4885, 0.3056, 0.8655], ["Ca", 0.8016, 0.8055, 0.6427], ["O", 0.8264, 0.2616, 0.756], ["Sn", 0.3926, 0.0942, 0.8764], ["O", 0.6835, 0.321, 0.9646], ["O", 0.1495, 0.324, 0.6157], ["O", 0.8378, 0.6611, 0.6141], ["O", 0.1588, 0.8316, 0.963], ["Sn", 0.6167, 0.7588, 0.8882], ["O", 0.3313, 0.6565, 0.9657], ["O", 0.4228, 0.0623, 0.9162], ["Ca", 0.7679, 0.0907, 0.8639], ["Sn", 0.0463, 0.9247, 0.8665], ["Ca", 0.3252, 0.8141, 0.9331], ["O", 0.0044, 0.5007, 0.9636], ["O", 0.2175, 0.1285, 0.8867], ["Sn", 0.3835, 0.8051, 0.7687], ["O", 0.3381, 0.1772, 0.966], ["O", 0.1441, 0.164, 0.6729], ["O", 0.2002, 0.7643, 0.7926], ["O", 0.8455, 0.1675, 0.9651], ["O", 0.8762, 0.5687, 0.7925], ["O", 0.993, 0.9943, 0.6171], ["O", 0.3288, 0.6746, 0.6163], ["O", 0.5484, 0.0849, 0.8555], ["O", 0.5103, 0.5113, 0.6155], ["Ca", 0.5424, 0.1811, 0.6447], ["O", 0.3886, 0.9704, 0.7444], ["Ca", 0.5181, 0.3079, 0.9377], ["Sn", 0.3294, 0.3526, 0.8754], ["O", 0.1905, 0.3574, 0.9628], ["Ca", 0.6513, 0.3023, 0.8342], ["Ca", 0.6478, 0.7115, 0.8255], ["O", 0.0097, 0.011, 0.9649], ["Sn", 0.0811, 0.4882, 0.8779], ["O", 0.2306, 0.9195, 0.8566], ["Ca", 0.9573, 0.7334, 0.7098], ["Ca", 0.981, 0.4373, 0.7948], ["Sn", 0.6872, 0.9426, 0.7078], ["Ca", 0.6509, 0.0593, 0.9385], ["O", 0.5975, 0.8514, 0.8514], ["O", 0.2218, 0.2864, 0.8365], ["O", 0.1206, 0.3249, 0.7908], ["Sn", 0.831, 0.5133, 0.6426], ["O", 0.026, 0.3984, 0.7139], ["O", 0.4047, 0.4428, 0.6888], ["O", 0.8597, 0.0164, 0.7892], ["O", 0.1333, 0.524, 0.8367], ["O", 0.4331, 0.5366, 0.8491], ["Sn", 0.6966, 0.4915, 0.7675], ["Ca", 0.1815, 0.031, 0.9351], ["Ca", 0.8259, 0.8645, 0.9378], ["O", 0.7545, 0.9568, 0.6686], ["O", 0.6505, 0.1144, 0.707], ["Ca", 0.1868, 0.0152, 0.6429], ["O", 0.5067, 0.0092, 0.6143], ["O", 0.6855, 0.3573, 0.6154], ["Sn", 0.6054, 0.538, 0.7045], ["O", 0.504, 0.5008, 0.9656], ["O", 0.4723, 0.9752, 0.9669], ["O", 0.409, 0.6811, 0.8012], ["O", 0.2252, 0.188, 0.7401], ["O", 0.1838, 0.397, 0.8969], ["Ca", 0.9724, 0.6517, 0.9348], ["Sn", 0.2834, 0.4842, 0.8183], ["Ca", 0.3634, 0.1385, 0.7711], ["O", 0.6771, 0.6648, 0.7796], ["O", 0.4336, 0.696, 0.9128], ["O", 0.4028, 0.139, 0.6888], ["Ca", 0.3312, 0.4612, 0.6426]]}, "structure_after_r2scan": {"lattice_angstrom": [[9.228, 5.328, 0.0], [-9.228, 5.328, 0.0], [0.0, 0.0, 47.246]], "sites_fractional": [["Si", 0.0006, 0.4994, 0.5804], ["Si", 0.1666, 0.8331, 0.5791], ["Si", 0.9975, 0.998, 0.5819], ["Si", 0.1625, 0.3294, 0.5816], ["Si", 0.334, 0.6668, 0.5804], ["Si", 0.3372, 0.169, 0.5818], ["Si", 0.5039, 0.5027, 0.5818], ["Si", 0.6663, 0.8323, 0.5794], ["Si", 0.501, 0.0016, 0.5802], ["Si", 0.6694, 0.3363, 0.5801], ["Si", 0.834, 0.664, 0.5793], ["Si", 0.8293, 0.1662, 0.5814], ["C", 0.1667, 0.6652, 0.5669], ["C", 0.3327, 0.0003, 0.5668], ["C", 0.1662, 0.1642, 0.5681], ["C", 0.3321, 0.4982, 0.568], ["C", 0.4985, 0.8325, 0.5666], ["C", 0.5012, 0.3341, 0.5673], ["C", 0.6681, 0.6658, 0.5663], ["C", 0.8332, 0.0003, 0.5671], ["C", 0.665, 0.1679, 0.5665], ["C", 0.8353, 0.499, 0.5664], ["C", 0.9991, 0.8329, 0.5669], ["C", 0.998, 0.3325, 0.5673], ["Si", 0.1669, 0.6662, 0.5269], ["Si", 0.3337, 0.0009, 0.5271], ["Si", 0.1668, 0.1663, 0.5277], ["Si", 0.3335, 0.4999, 0.5276], ["Si", 0.4997, 0.8333, 0.5269], ["Si", 0.5003, 0.3336, 0.5273], ["Si", 0.6671, 0.6666, 0.5269], ["Si", 0.8341, 0.0007, 0.5273], ["Si", 0.6668, 0.1673, 0.527], ["Si", 0.8339, 0.4997, 0.5267], ["Si", 0.9999, 0.8341, 0.527], ["Si", 0.9999, 0.3334, 0.5273], ["C", 0.1667, 0.5, 0.5135], ["C", 0.3333, 0.8333, 0.5135], ["C", 0.1667, 1.0, 0.5135], ["C", 0.3333, 0.3333, 0.5135], ["C", 0.5, 0.6667, 0.5135], ["C", 0.5, 0.1667, 0.5135], ["C", 0.6667, 0.5, 0.5135], ["C", 0.8333, 0.8333, 0.5135], ["C", 0.6667, 1.0, 0.5135], ["C", 0.8333, 0.3333, 0.5135], ["C", 0.0, 0.6667, 0.5135], ["C", 0.0, 0.1667, 0.5135], ["Si", 0.1667, 0.5, 0.4734], ["Si", 0.3333, 0.8333, 0.4734], ["Si", 0.1667, 1.0, 0.4734], ["Si", 0.3333, 0.3333, 0.4734], ["Si", 0.5, 0.6667, 0.4734], ["Si", 0.5, 0.1667, 0.4734], ["Si", 0.6667, 0.5, 0.4734], ["Si", 0.8333, 0.8333, 0.4734], ["Si", 0.6667, 1.0, 0.4734], ["Si", 0.8333, 0.3333, 0.4734], ["Si", 0.0, 0.6667, 0.4734], ["Si", 0.0, 0.1667, 0.4734], ["C", 0.1667, 0.6667, 0.4601], ["C", 0.3333, 0.0, 0.4601], ["C", 0.1667, 0.1667, 0.4601], ["C", 0.3333, 0.5, 0.4601], ["C", 0.5, 0.8333, 0.4601], ["C", 0.5, 0.3333, 0.4601], ["C", 0.6667, 0.6667, 0.4601], ["C", 0.8333, 0.0, 0.4601], ["C", 0.6667, 0.1667, 0.4601], ["C", 0.8333, 0.5, 0.4601], ["C", 0.0, 0.8333, 0.4601], ["C", 0.0, 0.3333, 0.4601], ["Si", 0.1667, 0.6667, 0.4201], ["Si", 0.3333, 0.0, 0.4201], ["Si", 0.1667, 0.1667, 0.4201], ["Si", 0.3333, 0.5, 0.4201], ["Si", 0.5, 0.8333, 0.4201], ["Si", 0.5, 0.3333, 0.4201], ["Si", 0.6667, 0.6667, 0.4201], ["Si", 0.8333, 0.0, 0.4201], ["Si", 0.6667, 0.1667, 0.4201], ["Si", 0.8333, 0.5, 0.4201], ["Si", 0.0, 0.8333, 0.4201], ["Si", 0.0, 0.3333, 0.4201], ["C", 1.0, 0.5, 0.4069], ["C", 0.1667, 0.8333, 0.4069], ["C", 0.0, 0.0, 0.4069], ["C", 0.1667, 0.3333, 0.4069], ["C", 0.3333, 0.6667, 0.4069], ["C", 0.3333, 0.1667, 0.4069], ["C", 0.5, 0.5, 0.4069], ["C", 0.6667, 0.8333, 0.4069], ["C", 0.5, 1.0, 0.4069], ["C", 0.6667, 0.3333, 0.4069], ["C", 0.8333, 0.6667, 0.4069], ["C", 0.8333, 0.1667, 0.4069], ["Si", 1.0, 0.5, 0.3669], ["Si", 0.1667, 0.8333, 0.3669], ["Si", 0.0, 0.0, 0.3669], ["Si", 0.1667, 0.3333, 0.3669], ["Si", 0.3333, 0.6667, 0.3669], ["Si", 0.3333, 0.1667, 0.3669], ["Si", 0.5, 0.5, 0.3669], ["Si", 0.6667, 0.8333, 0.3669], ["Si", 0.5, 1.0, 0.3669], ["Si", 0.6667, 0.3333, 0.3669], ["Si", 0.8333, 0.6667, 0.3669], ["Si", 0.8333, 0.1667, 0.3669], ["C", 0.1667, 0.6667, 0.3535], ["C", 0.3333, 0.0, 0.3535], ["C", 0.1667, 0.1667, 0.3535], ["C", 0.3333, 0.5, 0.3535], ["C", 0.5, 0.8333, 0.3535], ["C", 0.5, 0.3333, 0.3535], ["C", 0.6667, 0.6667, 0.3535], ["C", 0.8333, 0.0, 0.3535], ["C", 0.6667, 0.1667, 0.3535], ["C", 0.8333, 0.5, 0.3535], ["C", 0.0, 0.8333, 0.3535], ["C", 0.0, 0.3333, 0.3535], ["H", 0.1667, 0.6667, 0.3309], ["H", 0.3333, 0.0, 0.3309], ["H", 0.1667, 0.1667, 0.3309], ["H", 0.3333, 0.5, 0.3309], ["H", 0.5, 0.8333, 0.3309], ["H", 0.5, 0.3333, 0.3309], ["H", 0.6667, 0.6667, 0.3309], ["H", 0.8333, 0.0, 0.3309], ["H", 0.6667, 0.1667, 0.3309], ["H", 0.8333, 0.5, 0.3309], ["H", 0.0, 0.8333, 0.3309], ["H", 0.0, 0.3333, 0.3309], ["Si", 0.0014, 0.502, 0.9989], ["Si", 0.1644, 0.8336, 0.9978], ["Si", 0.0014, 0.0031, 0.9985], ["Si", 0.1719, 0.3378, 0.999], ["Si", 0.334, 0.6664, 0.0009], ["Si", 0.3354, 0.1688, 0.9994], ["Si", 0.505, 0.5013, 0.0001], ["Si", 0.6644, 0.8372, 0.9991], ["Si", 0.4942, 0.9961, 1.0], ["Si", 0.6718, 0.3331, 0.9977], ["Si", 0.8319, 0.6696, 0.9986], ["Si", 0.8366, 0.1681, 0.9987], ["C", 0.1665, 0.668, 0.0129], ["C", 0.3286, 0.9988, 0.0132], ["C", 0.1668, 0.1688, 0.0127], ["C", 0.336, 0.4999, 0.0135], ["C", 0.4975, 0.8317, 0.0143], ["C", 0.5033, 0.3333, 0.0129], ["C", 0.6661, 0.6689, 0.0132], ["C", 0.8334, 0.0003, 0.0131], ["C", 0.6658, 0.1634, 0.0125], ["C", 0.8333, 0.501, 0.0125], ["C", 0.999, 0.8341, 0.0126], ["C", 0.0022, 0.3343, 0.0126], ["Si", 0.1669, 0.6678, 0.0528], ["Si", 0.3325, 0.9998, 0.0529], ["Si", 0.1669, 0.1674, 0.0527], ["Si", 0.3342, 0.5001, 0.0532], ["Si", 0.5002, 0.8336, 0.0534], ["Si", 0.5015, 0.3337, 0.0527], ["Si", 0.6672, 0.6677, 0.0529], ["Si", 0.8339, 0.0005, 0.0527], ["Si", 0.667, 0.1666, 0.0526], ["Si", 0.8336, 0.5006, 0.0525], ["Si", 0.0005, 0.834, 0.0525], ["Si", 0.0008, 0.3337, 0.0527], ["C", 0.1667, 0.5, 0.0665], ["C", 0.3333, 0.8333, 0.0665], ["C", 0.1667, 1.0, 0.0665], ["C", 0.3333, 0.3333, 0.0665], ["C", 0.5, 0.6667, 0.0665], ["C", 0.5, 0.1667, 0.0665], ["C", 0.6667, 0.5, 0.0665], ["C", 0.8333, 0.8333, 0.0665], ["C", 0.6667, 1.0, 0.0665], ["C", 0.8333, 0.3333, 0.0665], ["C", 0.0, 0.6667, 0.0665], ["C", 0.0, 0.1667, 0.0665], ["Si", 0.1667, 0.5, 0.1066], ["Si", 0.3333, 0.8333, 0.1066], ["Si", 0.1667, 1.0, 0.1066], ["Si", 0.3333, 0.3333, 0.1066], ["Si", 0.5, 0.6667, 0.1066], ["Si", 0.5, 0.1667, 0.1066], ["Si", 0.6667, 0.5, 0.1066], ["Si", 0.8333, 0.8333, 0.1066], ["Si", 0.6667, 1.0, 0.1066], ["Si", 0.8333, 0.3333, 0.1066], ["Si", 0.0, 0.6667, 0.1066], ["Si", 0.0, 0.1667, 0.1066], ["C", 0.1667, 0.6667, 0.1199], ["C", 0.3333, 0.0, 0.1199], ["C", 0.1667, 0.1667, 0.1199], ["C", 0.3333, 0.5, 0.1199], ["C", 0.5, 0.8333, 0.1199], ["C", 0.5, 0.3333, 0.1199], ["C", 0.6667, 0.6667, 0.1199], ["C", 0.8333, 0.0, 0.1199], ["C", 0.6667, 0.1667, 0.1199], ["C", 0.8333, 0.5, 0.1199], ["C", 0.0, 0.8333, 0.1199], ["C", 0.0, 0.3333, 0.1199], ["Si", 0.1667, 0.6667, 0.1599], ["Si", 0.3333, 0.0, 0.1599], ["Si", 0.1667, 0.1667, 0.1599], ["Si", 0.3333, 0.5, 0.1599], ["Si", 0.5, 0.8333, 0.1599], ["Si", 0.5, 0.3333, 0.1599], ["Si", 0.6667, 0.6667, 0.1599], ["Si", 0.8333, 0.0, 0.1599], ["Si", 0.6667, 0.1667, 0.1599], ["Si", 0.8333, 0.5, 0.1599], ["Si", 0.0, 0.8333, 0.1599], ["Si", 0.0, 0.3333, 0.1599], ["C", 1.0, 0.5, 0.1731], ["C", 0.1667, 0.8333, 0.1731], ["C", 0.0, 0.0, 0.1731], ["C", 0.1667, 0.3333, 0.1731], ["C", 0.3333, 0.6667, 0.1731], ["C", 0.3333, 0.1667, 0.1731], ["C", 0.5, 0.5, 0.1731], ["C", 0.6667, 0.8333, 0.1731], ["C", 0.5, 1.0, 0.1731], ["C", 0.6667, 0.3333, 0.1731], ["C", 0.8333, 0.6667, 0.1731], ["C", 0.8333, 0.1667, 0.1731], ["Si", 1.0, 0.5, 0.2132], ["Si", 0.1667, 0.8333, 0.2132], ["Si", 0.0, 0.0, 0.2132], ["Si", 0.1667, 0.3333, 0.2132], ["Si", 0.3333, 0.6667, 0.2132], ["Si", 0.3333, 0.1667, 0.2132], ["Si", 0.5, 0.5, 0.2132], ["Si", 0.6667, 0.8333, 0.2132], ["Si", 0.5, 1.0, 0.2132], ["Si", 0.6667, 0.3333, 0.2132], ["Si", 0.8333, 0.6667, 0.2132], ["Si", 0.8333, 0.1667, 0.2132], ["C", 0.1667, 0.6667, 0.2265], ["C", 0.3333, 0.0, 0.2265], ["C", 0.1667, 0.1667, 0.2265], ["C", 0.3333, 0.5, 0.2265], ["C", 0.5, 0.8333, 0.2265], ["C", 0.5, 0.3333, 0.2265], ["C", 0.6667, 0.6667, 0.2265], ["C", 0.8333, 0.0, 0.2265], ["C", 0.6667, 0.1667, 0.2265], ["C", 0.8333, 0.5, 0.2265], ["C", 0.0, 0.8333, 0.2265], ["C", 0.0, 0.3333, 0.2265], ["H", 0.1667, 0.6667, 0.2492], ["H", 0.3333, 0.0, 0.2492], ["H", 0.1667, 0.1667, 0.2492], ["H", 0.3333, 0.5, 0.2492], ["H", 0.5, 0.8333, 0.2492], ["H", 0.5, 0.3333, 0.2492], ["H", 0.6667, 0.6667, 0.2492], ["H", 0.8333, 0.0, 0.2492], ["H", 0.6667, 0.1667, 0.2492], ["H", 0.8333, 0.5, 0.2492], ["H", 0.0, 0.8333, 0.2492], ["H", 0.0, 0.3333, 0.2492], ["Ca", 0.0281, 0.2093, 0.7432], ["Sn", 0.2875, 0.2168, 0.7026], ["O", 0.6558, 0.847, 0.9653], ["Sn", 0.1756, 0.6853, 0.6401], ["O", 0.7823, 0.4766, 0.7262], ["O", 0.8228, 0.3083, 0.8703], ["O", 0.3209, 0.8815, 0.6605], ["O", 0.782, 0.186, 0.8141], ["Sn", 0.1932, 0.5767, 0.7074], ["Sn", 0.7805, 0.8227, 0.7568], ["O", 0.0032, 0.6603, 0.663], ["O", 0.1704, 0.7488, 0.7116], ["O", 0.7288, 0.5818, 0.6704], ["O", 0.3485, 0.1696, 0.6164], ["O", 0.976, 0.8224, 0.905], ["O", 0.6588, 0.8239, 0.6132], ["Ca", 0.0082, 0.3396, 0.937], ["O", 0.8184, 0.1664, 0.615], ["O", 0.5624, 0.2938, 0.7921], ["O", 0.937, 0.0055, 0.8482], ["Ca", 0.3735, 0.8208, 0.8353], ["O", 0.4623, 0.7952, 0.6975], ["O", 0.9223, 0.7466, 0.8329], ["Sn", 0.3657, 0.5196, 0.9419], ["Sn", 0.0344, 0.0966, 0.8121], ["O", 0.1299, 0.9898, 0.7976], ["O", 0.3699, 0.3792, 0.9143], ["O", 0.0746, 0.5587, 0.9063], ["O", 0.8631, 0.9907, 0.7281], ["O", 0.7169, 0.9425, 0.9039], ["Sn", 0.3756, 0.9276, 0.7022], ["O", 0.4883, 0.9465, 0.7949], ["Sn", 0.0157, 0.762, 0.7948], ["O", 0.162, 0.8268, 0.6137], ["Sn", 0.6914, 0.0588, 0.7809], ["Ca", 0.5272, 0.8593, 0.6428], ["O", 0.6072, 0.8717, 0.7537], ["O", 0.2155, 0.555, 0.6671], ["O", 0.9492, 0.7886, 0.7557], ["O", 0.0031, 0.5126, 0.6164], ["O", 0.2764, 0.5885, 0.7447], ["Ca", 0.9618, 0.1579, 0.6448], ["O", 0.5146, 0.3857, 0.7382], ["O", 0.8245, 0.676, 0.9646], ["O", 0.6968, 0.7152, 0.7179], ["O", 0.764, 0.3344, 0.6706], ["Sn", 0.7913, 0.2975, 0.7116], ["O", 0.4657, 0.2802, 0.8674], ["Ca", 0.7937, 0.7907, 0.6416], ["O", 0.8038, 0.2305, 0.754], ["Sn", 0.3727, 0.0657, 0.8758], ["O", 0.6775, 0.3263, 0.9637], ["O", 0.1478, 0.3183, 0.6156], ["O", 0.8377, 0.6531, 0.6139], ["O", 0.1544, 0.8263, 0.9629], ["Sn", 0.5982, 0.7323, 0.8886], ["O", 0.3313, 0.6555, 0.9663], ["O", 0.405, 0.0419, 0.9157], ["Ca", 0.7441, 0.0557, 0.8609], ["Sn", 0.0279, 0.8902, 0.8657], ["Ca", 0.3179, 0.8062, 0.9347], ["O", 0.0043, 0.5013, 0.9649], ["O", 0.1922, 0.0928, 0.8845], ["Sn", 0.368, 0.7737, 0.7679], ["O", 0.3342, 0.171, 0.9655], ["O", 0.1371, 0.1487, 0.6738], ["O", 0.1902, 0.7413, 0.7915], ["O", 0.8445, 0.1709, 0.9644], ["O", 0.8661, 0.5412, 0.7891], ["O", 0.9905, 0.987, 0.6169], ["O", 0.3285, 0.6689, 0.6162], ["O", 0.5217, 0.0514, 0.8537], ["O", 0.5108, 0.509, 0.6155], ["Ca", 0.5345, 0.1739, 0.644], ["O", 0.3839, 0.9477, 0.7443], ["Ca", 0.508, 0.296, 0.9357], ["Sn", 0.294, 0.3156, 0.8747], ["O", 0.1872, 0.3558, 0.9636], ["Ca", 0.6443, 0.2791, 0.8375], ["Ca", 0.607, 0.6679, 0.825], ["O", 0.0031, 0.0055, 0.9643], ["Sn", 0.0306, 0.4386, 0.8729], ["O", 0.2117, 0.8804, 0.858], ["Ca", 0.9484, 0.7132, 0.7084], ["Ca", 0.951, 0.3945, 0.7938], ["Sn", 0.6755, 0.9139, 0.7069], ["Ca", 0.6516, 0.0396, 0.939], ["O", 0.5746, 0.8163, 0.8512], ["O", 0.2138, 0.2498, 0.8326], ["O", 0.0965, 0.2916, 0.7894], ["Sn", 0.8285, 0.5015, 0.6417], ["O", 0.0108, 0.3784, 0.7133], ["O", 0.4102, 0.4176, 0.6872], ["O", 0.846, 0.9884, 0.7872], ["O", 0.1085, 0.494, 0.8335], ["O", 0.395, 0.5042, 0.85], ["Sn", 0.6771, 0.4621, 0.7679], ["Ca", 0.1745, 0.0229, 0.9352], ["Ca", 0.8203, 0.851, 0.9375], ["O", 0.7485, 0.9389, 0.6682], ["O", 0.6382, 0.0876, 0.7047], ["Ca", 0.1823, 0.0038, 0.6428], ["O", 0.5028, 0.0048, 0.6142], ["O", 0.6809, 0.3492, 0.6152], ["Sn", 0.6071, 0.5097, 0.7045], ["O", 0.5075, 0.4982, 0.9651], ["O", 0.4714, 0.9728, 0.9665], ["O", 0.3893, 0.6411, 0.7998], ["O", 0.2122, 0.1645, 0.7403], ["O", 0.1118, 0.3205, 0.8876], ["Ca", 0.959, 0.6359, 0.9357], ["Sn", 0.2561, 0.4472, 0.8171], ["Ca", 0.3486, 0.1109, 0.7715], ["O", 0.6669, 0.64, 0.7799], ["O", 0.4141, 0.6752, 0.9126], ["O", 0.3939, 0.1197, 0.6894], ["Ca", 0.3302, 0.4467, 0.6426]]}, "definitions": "The barrier for holes is the channel's valence edge less the insulator's, and that for electrons is the insulator's conduction edge less the channel's. By our own rule, the glass's valence edge passes over one filled level for every 20 anions, which in oxides usually puts it 0.2 to 0.7 eV under the highest, and with nitrogen can put it further. Its conduction edge passes over up to as many empty levels that are spread over fewer than ten atoms.", "notes_on_the_results": {"why_null": "Most of this design's stacks have no gap, so charge can cross their interfaces and pin the line-up. The mean barriers are left null, as are those of each stack with no gap."}, "run_times": ["r²SCAN and HSE06 on the channel's crystal (8 atoms): 8 s on 16 vCPUs (Intel Xeon).", "melt, quench and vibrations of the glass with PET-MAD, 6 runs (110 atoms): 1,600 to 2,189 s each on 4 vCPUs (AMD EPYC).", "r²SCAN relaxation of the glass in the DFT code, 6 runs (110 atoms): 118 to 710 s each on 16 vCPUs (AMD EPYC, Intel Xeon).", "levels of the glass in the DFT code, once with HSE06 and twice with dielectric-dependent PBE0, 6 runs (110 atoms): 323 to 599 s each on 16 vCPUs (AMD EPYC).", "melt and quench of the insulator on the channel with PET-MAD, 10 runs (285 atoms): 646 to 2,252 s each on 16 vCPUs (AMD EPYC, Intel Xeon).", "r²SCAN relaxation of the stack in the DFT code, 10 runs (381 atoms): 249 to 651 s each on 16 vCPUs (AMD EPYC, Intel Xeon)."]}